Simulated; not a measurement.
{"formula": "K3SnCl6", "space_group": "R-3", "property": "electric field gradients and quadrupole couplings", "method": {"name": "r²SCAN+rVV10", "program": "dft", "known_error": "In our tests on 74 crystals, 83 quadrupole couplings of various elements lay typically 10% from the measured ones, and within 25% four times in five, though small ones can be far off."}, "notes": ["The gradients are for atoms at rest. Vzz is the tensor's principal value of largest size. A coupling is the size of eQVzz/h, for the isotope's tabulated quadrupole moment Q (Stone, IAEA, INDC(NDS)-0833, 2021). A site's number counts its element's sites in the structure's order.", "Spin–orbit coupling is left out, which can move the gradients at and beside Sn. In our tests it moved some heavy elements' by next to nothing, and Bi's in Bi₂Se₃ by over half.", "The remaining notes are on the crystal's structure and ground state.", "The gap of a halide in r²SCAN+rVV10 is typically 25 to 35% too narrow, by our tests."], "caution": "Some of these results are doubtful; see the notes after them.", "values": {"sites": {"K": {"Vzz_1e21_V_per_m2": 1.47, "asymmetry": 0.88, "isotope": "39K", "quadrupole_coupling_size_MHz": 2.15, "highest_NQR_line_MHz": 1.2}, "Sn1": {"Vzz_1e21_V_per_m2": 4.41, "asymmetry": 0.0}, "Sn2": {"Vzz_1e21_V_per_m2": 0.72, "asymmetry": 0.0}, "Cl1": {"Vzz_1e21_V_per_m2": 5.43, "asymmetry": 0.03, "Vzz_axis": "along its bonds to K and Sn", "isotope": "35Cl", "quadrupole_coupling_size_MHz": 10.7, "highest_NQR_line_MHz": 5.36}, "Cl2": {"Vzz_1e21_V_per_m2": 17.7, "asymmetry": 0.05, "Vzz_axis": "towards a neighbouring Sn", "isotope": "35Cl", "quadrupole_coupling_size_MHz": 35.0, "highest_NQR_line_MHz": 17.5}}}, "structure": {"cell": {"a": 13.008, "c": 12.42}, "sites": [["K", "18f", 0.0476, 0.2842, 0.1387], ["Sn", "3a", 0, 0, 0], ["Sn", "3b", 0, 0, 0.5], ["Cl", "18f", 0.03, 0.2043, 0.8913], ["Cl", "18f", 0.0661, 0.178, 0.3875]], "relaxed_in": "r²SCAN+rVV10", "starting_structure": "a calculated one from the Alexandria database"}, "ground_state": {"method": "r²SCAN+rVV10", "program": "dft", "energy_above_hull_meV_per_atom": 49, "magnetic_order": "none"}, "notes_on_the_results": {"notes": ["By Löwdin's projections, Cl1's p orbital along the axis of Vzz holds 1.81 electrons, and the two across it 1.94 each on average; Cl2's p orbital along the axis of Vzz holds 1.63 electrons, and the two across it 1.95 each on average. These counts move charge from anions to cations, so they compare only between sites with like neighbours, and to about 0.03 electron. In our tests such counts followed large changes of a gradient, but not always those of about 10%.", "Where the asymmetry is near 1, Vzz's sign and axis say little.", "The remaining notes are on the crystal's structure and ground state.", "The crystal's relaxation moved far from the starting structure.", "Started from a learned potential's guess instead, DFT relaxes the crystal into another form, with space group R-3 and 31.12 Å³ per atom, which is 5 meV per atom lower, and which the energy above the hull doesn't count."]}, "run_times": {"this_property": ["r²SCAN+rVV10 single point with electric field gradients (20 atoms, 81 k-points): 11 s on 16 vCPUs (Intel Xeon).", "r²SCAN+rVV10 single point (20 atoms, 81 k-points): 7 s on 16 vCPUs (AMD EPYC).", "Together these used 4.8 vCPU-minutes."]}}